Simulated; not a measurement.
{"formula": "Hf2SnC", "space_group": "P6_3/mmc", "property": "electron–phonon coupling and superconductivity", "method": {"name": "Harmonic phonons and their coupling to the electrons by linear response in PBEsol, with spin–orbit coupling, and then the isotropic Eliashberg equations, with an assumed μ* of 0.13, the conventional value (arXiv:cond-mat/9604124), which we take at the phonons' root mean square energy", "program": "dft", "known_error": "In our tests on 11 heavy superconductors it gave 0.4 to 3.4 times the measured transition temperatures, and typically 0.8 times."}, "notes": ["The mesh of phonons stands for a supercell 13 Å wide. The electrons' smearing of 0.4 eV, with which the phonons were calculated, can hide a weak charge-density wave. For the sums over the Fermi surface, the phonons and their coupling were interpolated onto a much denser mesh.", "The anisotropic transition temperature is from equations that let the gap vary over the Fermi surface, and follow the density of states away from the Fermi level.", "With an eighth of the points on the mesh for the Fermi surface, λ comes out within 1%. The full mesh's density of states is within 3% of the converged one. The phonons' own mesh wasn't refined. At q = (0, 0, 0.5) and q = (0.5, 0, 0.5) in the reciprocal axes of the cell that is given, where a distortion would double the primitive cell, the phonons are merely interpolated, so an instability there could be missed.", "A transition temperature of zero means that none was found down to 0.1 K.", "It's in PBEsol since we don't run r²SCAN's linear response with spin–orbit coupling."], "caution": "Some of these results are doubtful; see the notes after them.", "structure": {"cell": {"a": 3.329, "c": 14.432}, "sites": [["Hf", "4f", "1/3", "2/3", 0.585], ["Sn", "2c", "1/3", "2/3", 0.25], ["C", "2a", 0, 0, 0]], "relaxed_in": "r²SCAN", "starting_structure": "a calculated one from the Materials Project"}, "values": {"electron_phonon_coupling_lambda": 0.34, "lambda_by_the_element_that_moves": {"Hf": 0.19, "Sn": 0.11, "C": 0.04}, "three_lowest_branches_share_of_lambda_percent": 19, "most_strongly_coupled_share_of_the_zone_that_gives_half_of_lambda_percent": 38, "superconducting_temperature_K": 0.0, "superconducting_temperature_at_other_mu_star_K": {"0.10": 0.27, "0.16": 0}, "superconducting_temperature_anisotropic_K": 0.14, "sommerfeld_coefficient_with_phonon_enhancement_mJ_per_K2_per_mol_of_formula_units": 4.8, "states_of_both_spins_at_fermi_level_per_eV_per_atom": 0.38, "plasma_energy_eV": 4.9, "root_mean_square_fermi_speed_1e6_m_per_s": 0.64, "coupling_weighted_logarithmic_mean_phonon_energy_meV": 18, "coupling_weighted_root_mean_square_phonon_energy_meV": 30, "lambda_times_mean_square_phonon_energy_meV2": 300, "phonon_energy_below_which_half_of_lambda_lies_meV": 17, "highest_phonon_energy_meV": 77}, "ground_state": {"method": "r²SCAN", "program": "dft", "energy_above_hull_meV_per_atom": 0, "magnetic_order": "none"}, "notes_on_the_results": {"notes": ["The values aren't for the structure given, but for the one to which it relaxes again in PBEsol without spin–orbit coupling, where its volume is 2.1% smaller."]}, "run_times": {"this_property": ["PBEsol single point, 2 runs (8 atoms): 5 s (98 k-points) and 11 s (900 k-points) on 4 vCPUs (AMD EPYC).", "PBEsol relaxation, 2 runs (8 atoms, 5 steps): 13 s (363 k-points) and 22 s (900 k-points) on 4 vCPUs (AMD EPYC).", "PBEsol+SOC DFPT electron–phonon coupling with its ground state, Boltzmann resistivity and Eliashberg equations (8 atoms, 432 k-points, 16-point q-mesh, 8,192-point fine k- and q-mesh): 59 min on 60 vCPUs (Intel Xeon).", "Together these used 59 vCPU-hours."]}}